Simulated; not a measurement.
{"material": "amorphous SiO₂/largely crystalline HfO₂ with an oxide layer of 75% Gd and 25% B", "family": "dipole layers between amorphous silica and largely crystalline hafnia", "design": {"dopant": "B", "codopant": "Gd", "share": 75}, "added_cations_1e14_per_cm2": {"B": 1.81, "Gd": 5.44}, "method": "Learned potentials made this structure. NEP89 quenched the two films, and PET-MAD relaxed them, and then, with every mass set to 25 u, melted the middle of the stack at 5000 K, held it at 3200 K for 4.5 ps, cooled it to 1400 K in 9 ps and then to 100 K, and relaxed it. r²SCAN in VASP at 420 eV (PAW, Γ point, dipole correction) then relaxed it for up to 12 steps, towards 0.12 eV/Å. Atoms tagged 0 stayed where the potentials put them, and those tagged 2 moved as one body. A threshold shift is the vacuum step of a blank, which is the same stack with a layer of HfO₂, less this stack's. The learned potential is poor for open 4f shells, so it melted Y in place of Gd, and only the DFT relaxation tells the two apart. There Gd is trivalent, with its 4f electrons held in the core, so their levels are left out of the gap. Our DFT code has no PAW file of Eu, Gd or Yb with 4f in the core, so VASP calculated these cells. The undoped ones are our DFT code's.", "check_against_measurements": "This method missed its check: for six elements, differences between mean shifts were 0.32 V off, where 0.25 was allowed and predicting no change gives 0.44. That supports a large change's direction, and not its size. The other quantities are unchecked. No measured shift was compared for B. Measured with Gd alone, in other stacks: about −0.35 V from a cap of unknown dose, though +0.11 V without the gate's silicon overlayer (Caraveo-Frescas et al., Applied Physics Letters, 2012).", "limits": "There is no silicon channel, gate metal or fixed charge, and the layer was put at the interface by hand. The potentials have no explicit long-range electrostatics. PET-MAD's energies favour large dipoles more than r²SCAN's do, so it probably exaggerates differences between layers. The slab's free faces can set its gap. The melt's height is fixed by an assumed volume for each oxide, which the added thickness mostly repeats.", "note": "This is one small glass. Its step scatters from glass to glass by 0.6 to 1.2 V, depending on the layer, so only the mean of many is a prediction. A state's shares are of its weight inside VASP's PAW spheres, and another division would give other shares.", "zero_of_the_shifts": "The blank only adds HfO₂ to HfO₂, which should shift nothing, yet its vacuum step lies 0.26 ± 0.05 V from that of the stack with no layer, for an unknown cause. So the zero of these shifts is unsure by about that much, and those from the blank were mostly more negative than the measured ones.", "threshold_shift_of_all_cells_V": {"mean": -0.361, "standard_error": 0.087, "cells": 128, "mean_from_the_stack_with_no_layer": -0.096}, "r2SCAN": {"vacuum_step_hafnia_less_silica_eV": -1.607, "slab_gap_eV": 3.875, "highest_filled_state_shares": {"Si": 0.0, "O": 0.93, "Hf": 0.05, "Gd": 0.02, "B": 0.0}, "lowest_empty_state_shares": {"Si": 0.0, "O": 0.14, "Hf": 0.85, "Gd": 0.0, "B": 0.0}, "threshold_shift_V": 0.081, "largest_force_left_eV_per_angstrom": 0.211, "dopants": {"B": {"effective_coordination_number": 2.93, "oxygen_bond_angstrom": 1.367, "share_of_its_oxygens_on_Si": 0.17, "share_of_its_oxygens_on_Hf": 0.33}, "Gd": {"effective_coordination_number": 5.63, "oxygen_bond_angstrom": 2.307, "share_of_its_oxygens_on_Si": 0.5, "share_of_its_oxygens_on_Hf": 0.46}}, "Si_O_Si_bridges": 41, "oxygens_on_one_Si": 14, "O_O_bonds": 0}, "structure_from_the_learned_potentials": {"cell_angstrom": [10.5, 10.5, 29.0], "elements": "Si Si O O Si O Si O Si Si O O O O O O Si O O Si O O Si O O O O O Si O O O O Si O O Si Si O O Si O Si Si O O Si Si O O O O O O Si O O O O O O O Si O O Si O Si Si O O Si O O O Hf Hf O Hf Hf O Hf Hf O O O O O O Hf O O O O O O O O O Hf Hf O O O Hf Hf O O O Hf O O O O Hf O Hf O O Hf Hf O Hf Hf Hf Hf O O O O O Hf O Hf O O O O O Hf O O O Hf O Gd O O Gd Gd B Gd O Gd O O O O O Gd O O B O", "tags": "10101111000111100010000110110000000110011110001110101001110001100001000111221222111212212211122122212112111212222121112212112121112222112121112211111111111111111111", "positions_angstrom": [[2.085, 2.58, 13.744], [3.743, 7.962, 6.342], [10.389, 8.112, 13.468], [6.683, 7.696, 8.237], [9.38, 8.821, 12.392], [1.327, 7.817, 9.715], [4.927, 9.629, 12.316], [2.718, 5.634, 9.404], [7.82, 4.75, 7.395], [2.595, 2.684, 7.672], [5.491, 1.182, 6.509], [1.097, 1.34, 13.364], [7.823, 2.077, 16.201], [5.562, 0.037, 13.477], [5.5, 9.965, 10.812], [7.615, 5.301, 8.914], [2.109, 6.927, 8.652], [10.08, 1.79, 8.508], [6.48, 6.773, 10.682], [6.416, 6.373, 9.122], [4.412, 10.348, 8.471], [3.906, 3.559, 7.991], [4.159, 0.345, 6.934], [5.246, 8.026, 12.543], [3.316, 9.679, 12.673], [9.396, 4.462, 7.232], [5.6, 2.838, 12.602], [4.216, 1.608, 10.638], [6.806, 7.455, 6.626], [1.114, 6.364, 7.52], [6.284, 1.548, 9.005], [2.072, 2.208, 9.108], [2.573, 7.153, 5.49], [4.028, 4.717, 9.112], [5.128, 5.672, 8.459], [0.136, 1.862, 11.061], [0.008, 8.761, 9.523], [6.64, 1.864, 7.44], [7.368, 5.939, 6.37], [2.96, 3.028, 12.474], [0.202, 0.168, 16.355], [1.076, 3.773, 14.302], [10.159, 1.395, 12.577], [9.496, 8.738, 6.698], [3.752, 9.564, 6.042], [1.523, 3.654, 6.998], [6.916, 5.494, 14.685], [0.686, 1.406, 9.607], [4.46, 4.169, 10.565], [0.493, 5.216, 5.302], [7.82, 8.415, 12.527], [6.892, 3.44, 7.163], [0.326, 1.788, 16.19], [9.544, 8.254, 8.259], [1.056, 6.641, 5.928], [9.698, 8.429, 10.856], [0.665, 10.258, 9.523], [9.097, 2.249, 13.431], [3.296, 7.754, 7.907], [2.926, 1.389, 6.781], [8.011, 1.134, 7.042], [9.521, 10.416, 12.486], [4.366, 2.917, 11.618], [10.473, 7.84, 5.745], [5.292, 7.533, 6.01], [9.605, 1.288, 7.014], [10.063, 10.273, 6.632], [5.123, 0.628, 9.732], [0.107, 3.94, 6.294], [7.954, 8.522, 6.155], [10.096, 2.412, 5.906], [6.665, 7.312, 12.194], [3.575, 9.442, 19.679], [0.308, 0.078, 18.025], [2.119, 4.07, 21.881], [8.839, 0.569, 23.263], [7.372, 2.458, 18.056], [4.838, 7.574, 21.687], [3.592, 0.571, 23.272], [6.253, 2.32, 22.162], [7.804, 6.243, 15.878], [2.016, 9.384, 18.296], [1.891, 5.927, 18.315], [10.09, 4.073, 21.676], [0.879, 4.176, 17.999], [10.089, 0.572, 21.68], [4.888, 2.324, 23.639], [8.793, 9.29, 19.899], [4.838, 0.574, 21.684], [1.006, 5.821, 22.162], [0.748, 5.863, 20.036], [0.549, 7.495, 17.852], [0.641, 2.272, 20.034], [10.087, 7.572, 21.677], [2.118, 7.573, 21.882], [1.613, 9.851, 16.033], [10.136, 2.323, 23.636], [7.696, 9.322, 23.686], [7.696, 5.817, 23.691], [7.292, 9.341, 18.354], [6.253, 9.321, 22.164], [3.132, 7.666, 17.914], [3.477, 2.764, 19.114], [2.446, 2.321, 23.698], [9.837, 7.608, 19.582], [9.748, 0.682, 19.647], [5.276, 1.202, 15.778], [2.447, 9.322, 23.697], [0.882, 9.172, 20.017], [3.591, 7.571, 23.274], [7.368, 0.571, 21.871], [4.838, 4.078, 21.687], [2.118, 0.571, 21.884], [6.074, 9.087, 19.9], [1.005, 2.32, 22.166], [5.874, 2.366, 20.065], [7.362, 5.803, 18.109], [6.065, 5.918, 19.996], [10.137, 9.317, 23.637], [8.842, 7.567, 23.263], [9.998, 4.037, 19.509], [7.695, 2.318, 23.685], [4.329, 0.918, 19.515], [4.608, 7.582, 19.537], [1.004, 9.32, 22.165], [4.21, 6.707, 16.245], [7.368, 4.071, 21.872], [8.673, 2.493, 19.662], [8.662, 4.16, 17.701], [5.636, 7.083, 17.763], [7.365, 7.569, 21.879], [3.591, 4.071, 23.273], [10.137, 5.818, 23.634], [8.841, 4.068, 23.261], [6.067, 4.144, 18.016], [3.056, 5.156, 16.829], [4.888, 5.822, 23.648], [8.752, 5.821, 19.61], [2.445, 5.822, 23.693], [4.828, 4.169, 19.619], [3.041, 0.61, 17.876], [8.39, 7.697, 17.909], [4.89, 9.323, 23.643], [6.251, 5.818, 22.17], [7.471, 4.013, 14.589], [3.692, 10.426, 14.915], [9.48, 9.758, 15.867], [3.491, 8.134, 15.065], [2.3, 2.648, 17.14], [9.623, 7.582, 15.85], [5.721, 0.406, 16.753], [6.805, 1.904, 14.098], [7.046, 6.134, 13.205], [2.155, 7.898, 13.328], [2.929, 2.075, 15.023], [5.752, 0.928, 18.067], [6.075, 9.604, 16.663], [0.115, 5.63, 15.288], [5.384, 5.645, 15.143], [9.435, 3.455, 15.494], [8.218, 0.557, 18.284], [3.481, 5.766, 19.605], [1.139, 5.176, 14.494], [2.103, 5.891, 13.915]]}, "structure_after_r2SCAN": {"cell_angstrom": [10.5, 10.5, 29.0], "elements": "Si Si O O Si O Si O Si Si O O O O O O Si O O Si O O Si O O O O O Si O O O O Si O O Si Si O O Si O Si Si O O Si Si O O O O O O Si O O O O O O O Si O O Si O Si Si O O Si O O O Hf Hf O Hf Hf O Hf Hf O O O O O O Hf O O O O O O O O O Hf Hf O O O Hf Hf O O O Hf O O O O Hf O Hf O O Hf Hf O Hf Hf Hf Hf O O O O O Hf O Hf O O O O O Hf O O O Hf O Gd O O Gd Gd B Gd O Gd O O O O O Gd O O B O", "tags": "10101111000111100010000110110000000110011110001110101001110001100001000111221222111212212211122122212112111212222121112212112121112222112121112211111111111111111111", "positions_angstrom": [[2.1, 2.646, 13.624], [3.743, 7.962, 6.342], [10.195, 8.131, 13.452], [6.683, 7.696, 8.237], [9.29, 8.885, 12.322], [1.335, 7.828, 9.708], [4.899, 9.604, 12.26], [2.711, 5.621, 9.391], [7.82, 4.75, 7.395], [2.595, 2.684, 7.672], [5.491, 1.182, 6.509], [1.138, 1.378, 13.271], [7.832, 2.146, 16.087], [5.548, 0.013, 13.411], [5.508, 9.952, 10.777], [7.615, 5.301, 8.914], [2.109, 6.927, 8.652], [10.08, 1.79, 8.508], [6.46, 6.776, 10.669], [6.416, 6.373, 9.122], [4.412, 10.348, 8.471], [3.906, 3.559, 7.991], [4.159, 0.345, 6.934], [5.204, 8.008, 12.508], [3.291, 9.695, 12.59], [9.396, 4.462, 7.232], [5.577, 2.812, 12.567], [4.204, 1.604, 10.609], [6.806, 7.455, 6.626], [1.114, 6.364, 7.52], [6.284, 1.548, 9.005], [2.072, 2.208, 9.108], [2.573, 7.153, 5.49], [4.028, 4.717, 9.112], [5.128, 5.672, 8.459], [0.135, 1.919, 11.011], [0.016, 8.762, 9.512], [6.64, 1.864, 7.44], [7.368, 5.939, 6.37], [2.938, 3.101, 12.344], [0.179, 0.185, 16.135], [1.119, 3.848, 14.193], [10.189, 1.438, 12.511], [9.496, 8.738, 6.698], [3.752, 9.564, 6.042], [1.523, 3.654, 6.998], [6.91, 5.486, 14.544], [0.697, 1.41, 9.589], [4.516, 4.178, 10.537], [0.493, 5.216, 5.302], [7.708, 8.594, 12.373], [6.892, 3.44, 7.163], [0.324, 1.798, 15.972], [9.544, 8.254, 8.259], [1.056, 6.641, 5.928], [9.696, 8.427, 10.835], [0.666, 10.262, 9.525], [9.145, 2.296, 13.362], [3.296, 7.754, 7.907], [2.926, 1.389, 6.781], [8.011, 1.134, 7.042], [9.549, 10.464, 12.416], [4.369, 2.926, 11.563], [10.473, 7.84, 5.745], [5.292, 7.533, 6.01], [9.605, 1.288, 7.014], [10.063, 10.273, 6.632], [5.123, 0.626, 9.72], [0.107, 3.94, 6.294], [7.954, 8.522, 6.155], [10.096, 2.412, 5.906], [6.647, 7.378, 12.144], [3.614, 9.459, 19.428], [0.4, 0.109, 17.795], [2.17, 4.098, 21.621], [8.89, 0.597, 23.003], [7.391, 2.5, 17.937], [4.889, 7.602, 21.427], [3.643, 0.599, 23.012], [6.304, 2.348, 21.902], [7.767, 6.168, 15.801], [2.053, 9.381, 18.051], [1.889, 5.955, 18.085], [10.141, 4.101, 21.416], [0.834, 4.24, 17.756], [10.14, 0.6, 21.42], [4.939, 2.352, 23.379], [8.869, 9.358, 19.67], [4.889, 0.602, 21.424], [1.057, 5.849, 21.902], [0.787, 5.9, 19.801], [0.554, 7.527, 17.626], [0.711, 2.315, 19.768], [10.138, 7.6, 21.417], [2.17, 7.601, 21.622], [1.519, 9.782, 15.718], [10.188, 2.351, 23.376], [7.748, 9.35, 23.426], [7.747, 5.845, 23.431], [7.376, 9.444, 18.183], [6.304, 9.349, 21.904], [3.131, 7.657, 17.722], [3.532, 2.729, 18.883], [2.497, 2.349, 23.438], [9.862, 7.65, 19.352], [9.836, 0.752, 19.408], [5.348, 1.244, 15.686], [2.498, 9.35, 23.437], [0.952, 9.18, 19.774], [3.642, 7.599, 23.014], [7.419, 0.599, 21.611], [4.889, 4.106, 21.427], [2.169, 0.599, 21.624], [6.124, 9.075, 19.676], [1.056, 2.348, 21.906], [5.926, 2.396, 19.808], [7.364, 5.833, 17.944], [6.089, 5.926, 19.766], [10.188, 9.345, 23.377], [8.893, 7.595, 23.003], [9.995, 4.094, 19.289], [7.746, 2.346, 23.425], [4.377, 0.902, 19.258], [4.632, 7.598, 19.304], [1.056, 9.348, 21.905], [4.227, 6.68, 16.058], [7.42, 4.099, 21.612], [8.724, 2.531, 19.517], [8.652, 4.184, 17.59], [5.617, 7.07, 17.544], [7.416, 7.597, 21.619], [3.642, 4.099, 23.013], [10.188, 5.846, 23.374], [8.892, 4.096, 23.001], [6.071, 4.173, 17.804], [3.074, 5.131, 16.658], [4.939, 5.85, 23.388], [8.792, 5.87, 19.424], [2.496, 5.85, 23.433], [4.821, 4.188, 19.375], [3.141, 0.556, 17.547], [8.368, 7.727, 17.759], [4.941, 9.351, 23.383], [6.302, 5.846, 21.91], [7.47, 4.019, 14.396], [3.724, 10.498, 14.855], [9.38, 9.836, 15.744], [3.522, 8.18, 15.016], [2.286, 2.698, 16.949], [9.538, 7.628, 15.675], [5.864, 0.38, 16.563], [6.875, 1.858, 13.978], [7.199, 6.273, 13.162], [1.991, 8.081, 13.409], [2.983, 2.15, 14.875], [5.874, 0.798, 17.927], [6.286, 9.61, 16.392], [0.159, 5.731, 15.132], [5.354, 5.65, 14.89], [9.449, 3.553, 15.361], [8.328, 0.644, 18.084], [3.505, 5.774, 19.369], [1.179, 5.259, 14.339], [2.133, 5.982, 13.747]]}, "run_times": ["melt and quench of 2 cells with the learned potential PET-MAD, 64 runs (164 atoms): 2,567 to 9,556 s each on 4 vCPUs (AMD EPYC, Intel Xeon).", "r²SCAN relaxation in VASP, 128 runs (164 atoms): 756 to 5,720 s each on 16 vCPUs (AMD EPYC, Intel Xeon).", "HSE06 single point in VASP, 4 runs (164 atoms): 1,456 to 2,248 s each on 16 vCPUs (AMD EPYC, Intel Xeon)."]}